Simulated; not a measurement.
{"formula": "BaTm2NiO5", "space_group": "Pnma", "property": "altermagnetism and spin splitting", "method": {"name": "r²SCAN+U (U = 2.4 eV on Ni)", "program": "our DFT code", "known_error": "Its classing of a given order agreed with a second analysis for all 137 antiferromagnets in our tests, so it is as sure as the calculated order and structure."}, "notes": ["These values belong to the calculated collinear order, which may well not be the real one, and another order would have others.", "The class leaves out the moments of the 4f electrons that are held in the core, and so holds only while those have no order of their own.", "The remaining notes are on the crystal's structure and ground state.", "Tm is calculated as trivalent, with its 4f electrons held in the core, so their moment and levels are left out. Its PAW file is pslibrary's, regenerated with an added f projector that was set by agreement with VASP.", "Tm's empty 4f level may really lie below the conduction band, and narrow the gap.", "In our tests on oxides of divalent Mn or Ni, the gap in r²SCAN with a U was mostly too narrow, by up to 1.8 eV.", "r²SCAN+U can choose the wrong magnetic order, or give one to a crystal that really has none."], "structure": {"cell": {"a": 12.132, "b": 5.626, "c": 6.92}, "sites": [["Ba", "4c", 0.096, 0.25, 0.078], ["Tm", "4c", 0.208, 0.25, 0.6242], ["Tm", "4c", 0.4259, 0.25, 0.9011], ["Ni", "4c", 0.343, 0.25, 0.3051], ["O", "4c", 0.3955, 0.25, 0.5774], ["O", "8d", 0.0648, 0.5026, 0.6685], ["O", "8d", 0.2251, 0.5004, 0.3658]], "relaxed_in": "r²SCAN+U (U = 2.4 eV on Ni)", "starting_structure": "a measured one from the Crystallography Open Database"}, "values": {"is_altermagnet_without_4f_moments": false, "largest_spin_moment_within_a_sphere_without_4f_moments_μB": 1.61, "best_other_order_less_best_altermagnet_meV_per_magnetic_atom": -0.8}, "ground_state": {"method": "r²SCAN+U", "program": "our DFT code", "energy_above_hull_meV_per_atom": 0, "magnetic_order_without_4f_moments": "antiferromagnetic"}, "notes_on_the_results": {"notes": ["In the calculated order, spins are parallel out to 5.00 Å, and opposed in all of the Ni–Ni pairs at 5.45 Å and in none at 5.63 Å. The real crystal's pattern can be another.", "It isn't an altermagnet, since an inversion takes one spin's atoms to the other's, which makes the two spins' bands the same at every k-point. Of the orders that were searched, the best altermagnet lies 0.8 meV per Ni higher."]}}